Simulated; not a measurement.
{"formula": "Y2GeO5", "space_group": "C2/c", "property": "Bader charges", "method": {"name": "r²SCAN, with Bader's analysis of the density", "program": "our DFT code", "known_error": "In our tests on over 100 crystals, our DFT code's and VASP's mean charges of an element differed by 0.01 e in the median, and by about 0.3 e at most, in perchlorates, where our DFT code's match a calculation with all the electrons."}, "notes": ["Sites are numbered by element in the order of the structure's list, and are given only where an element's atoms differ by 0.05 e or more.", "A Bader charge is not an oxidation state: in a salt it's usually smaller, and in an alloy it also counts how the atoms share the space.", "Our own script averages the atoms' charges, and gives any maximum of the density on a bond between two like atoms of a non-metal or metalloid to those atoms.", "The remaining notes are on the crystal's structure and ground state.", "The gap in r²SCAN is typically 20 to 30% too narrow, by our tests."], "structure": {"cell": {"a": 14.876, "b": 6.838, "c": 10.467, "beta": 121.89}, "sites": [["Y", "8f", 0.0351, 0.2422, 0.4649], ["Y", "8f", 0.1376, 0.1278, 0.8371], ["Ge", "8f", 0.1848, 0.4056, 0.3084], ["O", "8f", 0.0168, 0.0973, 0.8972], ["O", "8f", 0.0842, 0.4953, 0.1341], ["O", "8f", 0.1167, 0.2029, 0.3232], ["O", "8f", 0.1965, 0.1542, 0.6757], ["O", "8f", 0.2043, 0.4258, 0.9458]], "relaxed_in": "r²SCAN", "starting_structure": "a measured one from the Crystallography Open Database"}, "values": {"mean_charges_e": {"Y": 2.27, "Ge": 2.45, "O": -1.4}, "charges_of_unlike_sites_e": {"O1": -1.44, "O2": -1.38, "O3": -1.41, "O4": -1.38, "O5": -1.39}, "mean_basin_volumes_Å3": {"Y": 12.8, "Ge": 7.9, "O": 15.9}}, "ground_state": {"method": "r²SCAN", "program": "our DFT code", "energy_above_hull_meV_per_atom": 0, "magnetic_order": "none"}, "run_times": {"this_property": ["Our DFT code, r²SCAN single point with Bader charges (32 atoms, 100 k-points): 20 s on 16 vCPUs (Intel Xeon)."]}}